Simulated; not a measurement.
{"formula": "Tl2PbHfS4", "space_group": "C2/c", "property": "dielectric response", "method": {"name": "r²SCAN perturbation theory for the field, and r²SCAN+rVV10 finite displacements for the vibrations, at 0 K", "program": "dft", "known_error": "In our tests of r²SCAN on salts of Pb or Bi, without spin–orbit coupling, the static permittivity was typically 17% from the measured one and up to 68% (12 crystals), and no electronic permittivity under 10 was compared with a measurement."}, "notes": ["The indices and the reflectance, at normal incidence, hold well below the gap and above the vibrations, and the polarisability is by Clausius and Mossotti's relation. A single permittivity is a mean over directions, and the single index and the reflectance follow from the mean electronic permittivity. The principal indices are listed lowest first, and the birefringence is their spread.", "Tensors have x along a and y in the plane of a and b, and a Born tensor is that of the atom at its site's listed position, with a row for each direction of the field. An element's sites are numbered in the structure's order.", "The listed frequencies are harmonic, at Γ and transverse, with each degenerate set given once. Stability away from Γ wasn't calculated.", "The remaining notes are on the crystal's structure and ground state.", "Without spin–orbit coupling, the gap in r²SCAN+rVV10 of a compound of Pb, Bi or Po can be far wider than the real one, as it is in PbTe and Bi₂Te₃.", "With spin–orbit coupling a gap in r²SCAN+rVV10 is usually too narrow, so it needn't be nearer the real one than the gap without."], "caution": "Some of these results are doubtful; see the notes after them.", "values": {"static_permittivity": 33.5, "electronic_permittivity": 9.01, "ionic_permittivity": 24.5, "refractive_index": 3.0, "principal_refractive_indices": [2.948, 3.016, 3.04], "birefringence": 0.092, "reflectance_below_the_gap": 0.25, "electronic_polarisability_Å3_per_formula_unit": 35.1, "static_permittivity_tensor": [[37.8, 0, -1.1], [0, 35.0, 0], [-1.1, 0, 27.7]], "electronic_permittivity_tensor": [[9.07, 0, -0.09], [0, 9.24, 0], [-0.09, 0, 8.71]], "born_charges_e": [{"site": "Tl", "mean": 2.27, "tensor": [[3.21, -0.19, 0.47], [-0.19, 1.79, 0.13], [0.4, 0.13, 1.79]]}, {"site": "Pb", "mean": 3.83, "tensor": [[2.83, 0, -0.81], [0, 5.04, 0], [-0.75, 0, 3.63]]}, {"site": "Hf", "mean": 5.01, "tensor": [[3.75, 0, -0.36], [0, 5.42, 0], [-0.29, 0, 5.85]]}, {"site": "S1", "mean": -3.32, "tensor": [[-3.22, 0.13, 0.32], [0.12, -3.35, 0.34], [0.46, 0.51, -3.39]]}, {"site": "S2", "mean": -3.37, "tensor": [[-3.28, 0.27, -0.21], [0.35, -3.68, 0.38], [-0.34, 0.53, -3.15]]}], "infrared_active_frequencies_cm-1": [38, 42, 43, 45, 45, 58, 70, 75, 87, 151, 162, 170, 186, 187, 212, 225, 228, 237, 244, 249, 325], "permittivity_that_each_adds": [0.12, 0.24, 0.2, 0.74, 0.04, 0.8, 5.56, 1.49, 4.04, 4.08, 3.66, 0.45, 0.49, 0.05, 1.57, 0.25, 0.0, 0.26, 0.25, 0.18, 0.0], "other_optical_frequencies_cm-1": [35, 38, 39, 44, 47, 48, 56, 57, 64, 80, 106, 112, 151, 158, 170, 181, 182, 229, 233, 241, 252, 265, 270, 315], "highest_polar_longitudinal_frequency_cm-1": 325}, "structure": {"cell": {"a": 15.463, "b": 8.229, "c": 6.722, "beta": 109.24}, "sites": [["Tl", "8f", 0.2491, 0.1257, 0.2307], ["Pb", "4e", 0, 0.8769, 0.25], ["Hf", "4e", 0, 0.3791, 0.25], ["S", "8f", 0.0958, 0.3976, 0.0029], ["S", "8f", 0.1068, 0.1639, 0.4635]], "relaxed_in": "r²SCAN+rVV10", "starting_structure": "a measured one from the Crystallography Open Database"}, "ground_state": {"method": "r²SCAN+rVV10", "program": "dft", "energy_above_hull_meV_per_atom": 0, "magnetic_order": "none"}, "notes_on_the_results": {"notes": ["Of the 24.5 that the ions add to the mean permittivity, 5.56 comes from the vibration at 70 cm⁻¹ (kinetic energy 40% Tl, 21% Hf, 19% Pb and 19% S), 4.08 from that at 151 cm⁻¹ (81% S and 17% Hf) and 4.04 from that at 87 cm⁻¹ (49% Pb, 25% Hf and 20% S). The lowest vibration that adds 0.1 or more is at 38 cm⁻¹ (92% Tl), and adds 0.12. The polar vibrations' mean frequency, weighted by what each adds and taken over inverse squares, is 86 cm⁻¹.", "The lowest optical vibration's kinetic energy is 75% Tl and 20% Pb, and the highest one's 100% S.", "With so narrow a gap the electronic permittivity can be far off.", "The structure's symmetry forbids piezoelectricity."]}, "run_times": {"this_property": ["r²SCAN+rVV10 finite-difference Γ-point phonons with their ground state (16 atoms, 48 k-points): 5.2 min on 16 vCPUs (Intel Xeon).", "r²SCAN DFPT permittivity and Born charges with their ground state (16 atoms, 48 k-points, further k-points of its own for the field's response): 59 s on 16 vCPUs (AMD EPYC).", "Together these used 99 vCPU-minutes."]}}